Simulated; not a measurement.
{"formula": "Nb3NiC", "space_group": "Cmcm", "property": "relaxed structure and formation energy", "method": {"name": "r²SCAN", "program": "dft", "known_error": "On alloys and other crystals with few anions or none in our tests, it missed measured formation enthalpies by 0.05 eV per atom and volumes by 1.5% on average. Its competing phases and elements may have used any of our builds. Put on one zero, their energies agreed within 0.13 meV per atom in nine of ten, but about one magnetic run in fifty ended in another state."}, "notes": ["A learned potential took the relaxation's first steps, and DFT finished it. No distortion of lower symmetry was looked for, except any that an order of spins or orbitals brings, so the crystal may be unstable against one.", "The hull is built from a list of measured and predicted phases of these elements, in the same method. Most of those were relaxed by a learned potential and then loosely by DFT, which in a few left the potential's cell as it was.", "In our tests the cohesive energies of 22 transition metals missed by 0.4 eV per atom on average, and a compound carries its elements' errors in proportion.", "The states at the Fermi level are averaged over about 0.1 eV.", "A label such as Nb1 counts that element's sites, in the structure's order.", "The formation energy is relative to bcc Nb, ferromagnetic fcc Ni and graphite.", "Our list of phases has no other structure of this formula, so none was compared."], "values": {"formation_energy_eV_per_atom": -0.4, "energy_above_hull_meV_per_atom": 56, "cohesive_energy_eV_per_atom": 6.71, "band_gap_eV": 0.0, "states_at_fermi_level_per_eV_per_atom": 0.71, "unenhanced_sommerfeld_coefficient_mJ_per_K2_per_mol_of_atoms": 1.68, "density_g_per_cm3": 8.2, "volume_Å3_per_atom": 14.16, "magnetic_order": "none", "dimensions_of_bonding": 3, "is_polar": false, "nearest_neighbours_Å": {"Nb–C": 2.18, "Nb–Ni": 2.54}, "neighbours": {"Nb1": "2 C at 2.20 Å (147° apart), 2 Ni at 2.54 Å and 10 Nb (4 at 3.05, 4 at 3.15 and 2 at 3.22 Å)", "Nb2": "2 C at 2.18 Å (95° apart), 3 Ni (2 at 2.61 and 1 at 2.85 Å) and 10 Nb at 2.95 to 3.26 Å", "Ni": "8 Nb (2 at 2.54, 4 at 2.61 and 2 at 2.85 Å)", "C": "6 Nb (4 at 2.18 and 2 at 2.20 Å) [CNb₆ octahedron, angles 85 to 95°]"}, "shortest_distances_of_other_pairs_Å": {"Ni–Ni": 3.22}, "lowest_mixture_of_other_formulas": [{"formula": "Nb4Ni2C", "space_group": "Fd-3m", "share_of_atoms": 0.7, "formation_energy_eV_per_atom": -0.399, "structure_is_from": "the Materials Project"}, {"formula": "Nb2C", "space_group": "Pnma", "share_of_atoms": 0.3, "formation_energy_eV_per_atom": -0.591, "structure_is_from": "the Materials Project"}], "energy_above_that_mixture_meV_per_atom": 56}, "structure": {"cell": {"a": 3.216, "b": 10.44, "c": 8.436}, "sites": [["Nb", "4c", 0, 0.0593, 0.25], ["Nb", "8f", 0, 0.3665, 0.057], ["Ni", "4c", 0, 0.7471, 0.25], ["C", "4a", 0, 0, 0]], "relaxed_in": "r²SCAN", "before_relaxation": {"source": "a calculated one from the Alexandria database", "space_group": "Cmcm", "cell": {"a": 3.24, "b": 10.487, "c": 8.489}, "sites": [["Nb", "4c", 0, 0.0576, 0.25], ["Nb", "8f", 0, 0.3665, 0.0563], ["Ni", "4c", 0, 0.7469, 0.25], ["C", "4a", 0, 0, 0]]}}, "notes_on_the_results": {"notes": ["No lower state came from starting with parallel or opposed spins."]}, "run_times": {"relaxation_and_ground_state": ["The learned potential PET-OMat, first guess at the structure, which DFT may not use (10 atoms): 10 s on 4 vCPUs (AMD EPYC).", "r²SCAN single point, 7 runs (10 atoms): from 11 s (288 k-points, light settings) to 33 s (288 k-points, spin-polarised, light settings) on 4 vCPUs (AMD EPYC), summing to 2.4 min.", "r²SCAN single point, 4 runs (20 atoms, 144 k-points, spin-polarised, light settings): 17 to 26 s each on 16 vCPUs (AMD EPYC), summing to 85 s.", "r²SCAN relaxation (10 atoms, 288 k-points, 6 steps): 9 s on 16 vCPUs (AMD EPYC).", "r²SCAN single point with band energies (10 atoms, 288 k-points, bands at 274 k-points): 10 s on 16 vCPUs (AMD EPYC).", "Together these used 38 vCPU-minutes."]}}